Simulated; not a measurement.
{"formula": "Sm2Mn3Cu9P7", "space_group": "P-6", "property": "orbital make-up of the electronic states", "method": {"name": "r²SCAN, with Löwdin's projections of the states", "program": "our DFT code", "known_error": "In our tests on 61 crystals, our DFT code and VASP agreed within 0.05 eV on a centre and 1 point on a share nine times in ten, but another choice of orbitals often changes a share by 10 to 60% of itself, and typically moves a centre by 0.1 eV, or by 0.3 for an early metal's d and 0.7 for a metal's p."}, "notes": ["Our DFT code projects the states on free atoms' orbitals, made orthogonal by Löwdin's method, and our own script averages over energy, so counts and shares are approximate.", "A shell's centre is the mean energy of the middle 80% of its filled states, over all its element's atoms, and its marks are the means around their 10% and 90% points. Its count includes its share of the bonds, so a formally empty shell has one too.", "Energies are from the Fermi level, and states are counted down to −12 eV, or −17 for Sm 5d and P 3p. A shell may have gaps between its marks, so its centre is a mean and needn't be a level. Weight in a distant band can pull a mark far out, and the centre too.", "Densities of states are of both spins, and are converged to about 5%, except beside narrow peaks and in dips. Those at the Fermi level are averaged over about 0.1 eV, so beside a steep edge they take in its tail.", "The rest of the states lies in shells that aren't named, such as most elements' outer s, or in no orbital, as between the atoms. Most metals' empty p shells aren't projected on, so their neighbours' counts and shares take in part of that weight.", "The d shell of Sm is wide enough to take in part of the neighbours' states, so its weight in the filled states and at the Fermi level can be too high.", "The remaining notes are on the crystal's structure and ground state.", "Sm is calculated as trivalent, with its 4f electrons held in the core, so their moment and levels are left out. Its PAW file is pslibrary's, regenerated with an added f projector that was set by agreement with VASP.", "r²SCAN can give a metal moments that are too large, or that the real one lacks, and can choose the wrong order."], "caution": "The crystal's structure or ground state is in some doubt; see the notes after the results.", "values": {"filled_shells": {"Sm 5d": {"electrons_per_atom": 2.4, "centre_eV": -4.04, "lower_mark_eV": null, "upper_mark_eV": -1.1}, "Mn 3d": {"electrons_per_atom": 5.6, "centre_eV": -3.56, "lower_mark_eV": -5.5, "upper_mark_eV": -1.5}, "Cu 3d": {"electrons_per_atom": 9.7, "centre_eV": -3.93, "lower_mark_eV": -5.5, "upper_mark_eV": -2.5}, "P 3p": {"electrons_per_atom": 4.2, "centre_eV": -4.67, "lower_mark_eV": -7.2, "upper_mark_eV": -1.2}}, "states_at_the_fermi_level_per_eV_per_atom": 0.087, "mean_states_per_eV_per_atom_in_ranges_from_the_fermi_level": {"−1.5 to 0 eV": 0.3, "−0.3 to 0 eV": 0.1, "0 to 0.3 eV": 0.12, "0 to 1.5 eV": 0.37}, "shares_at_the_fermi_level_percent": {"P 3p": 36, "Mn 3d": 19, "Cu 3d": 17, "Sm 5d": 16, "the rest": 11}, "states_at_the_fermi_level_per_eV_per_atom_of_its_element": {"Sm 5d": 0.15, "Mn 3d": 0.12, "Cu 3d": 0.035, "P 3p": 0.094}}, "structure": {"cell": {"a": 9.549, "c": 3.814}, "sites": [["Sm", "1a", 0, 0, 0], ["Sm", "1d", "1/3", "2/3", 0.5], ["Mn", "3j", 0.4473, 0.2077, 0], ["Cu", "3j", 0.0948, 0.7194, 0], ["Cu", "3k", 0.0426, 0.2843, 0.5], ["Cu", "3k", 0.5029, 0.4511, 0.5], ["P", "1f", "2/3", "1/3", 0.5], ["P", "3j", 0.0798, 0.4554, 0], ["P", "3k", 0.2491, 0.2104, 0.5]], "relaxed_in": "r²SCAN", "starting_structure": "a measured one from the Crystallography Open Database"}, "ground_state": {"method": "r²SCAN", "program": "our DFT code", "energy_above_hull_meV_per_atom": 0, "magnetic_order_without_4f_moments": "ferrimagnetic", "kind_of_order_is_decided_in_this_method": false}, "notes_on_the_results": {"notes": ["Part of Sm 5d lies far down, among the s bands, which pull its lower mark down to −10.1 eV, so that isn't given as a value.", "Within 1.5 eV of the Fermi level the density of states, per eV and atom and averaged over about 0.1 eV, is highest (0.60) at the upper end of that range. Within 1.5 eV of the Fermi level it is lowest (0.084) at +0.05 eV.", "The remaining notes are on the crystal's structure and ground state.", "The magnetic order is undecided, since the lowest states are too close to rank with confidence.", "A non-collinear magnetic order, of which none was calculated, is likely to be lower.", "In its magnetic order, a distortion shifts atoms by up to 0.03 Å, which is averaged out in the structure that is given."]}, "run_times": {"this_property": ["Our DFT code, r²SCAN single point with density of states (21 atoms, 225 k-points, 1,088-point k-mesh for the density of states, spin-polarised): 6.7 min on 16 vCPUs (AMD EPYC)."]}}